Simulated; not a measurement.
{"formula": "CaAgAlF6", "space_group": "P-31c", "property": "elastic stiffness", "method": {"name": "r²SCAN, from the stresses under strains of about 1% with the atoms relaxed, at 0 K", "program": "dft", "known_error": "In our tests of r²SCAN on semiconductors and insulators without moments, the bulk modulus was typically 6% from the measured one (167 crystals), and the shear modulus 4%, mostly too high (57)."}, "notes": ["The constants are the independent ones, in Voigt's notation, with x along a and y in the plane of a and b.", "The first three moduli are a polycrystal's, as Hill's means of Reuss's and Voigt's bounds, and they give the sound speeds and the Debye temperature. The hydrostatic bulk modulus is a single crystal's, in the limit of zero pressure. The minimum conductivity is Cahill's estimate of what vibrations alone would carry in the same solid fully disordered, at high temperature, and isn't the crystal's.", "An elastically stable crystal can still have unstable vibrations.", "The remaining notes are on the crystal's structure and ground state.", "r²SCAN puts Cu's and Ag's filled d levels too high, so such a compound's gap is typically 1 to 2 eV too narrow, and can close."], "caution": "Some of these results are doubtful; see the notes after them.", "values": {"bulk_modulus_GPa": 51.1, "shear_modulus_GPa": 16.0, "young_modulus_GPa": 43.3, "poisson_ratio": 0.36, "elastically_stable": true, "elastic_constants_GPa": {"C11": 116, "C12": 78.1, "C13": 36.9, "C33": 38.3, "C44": 14.5, "C15": 4.9}, "density_g_per_cm3": 3.84, "hydrostatic_bulk_modulus_GPa": 38.3, "bulk_modulus_bounds_GPa": [38.3, 63.8], "shear_modulus_bounds_GPa": [14.4, 17.5], "universal_anisotropy_index": 1.7, "bulk_over_shear_modulus": 3.2, "young_moduli_along_x_y_z_GPa": [54.1, 54.1, 24.3], "linear_compressibilities_along_x_y_z_per_TPa": [0.3, 0.3, 25.5], "longitudinal_sound_speed_km_per_s": 4.34, "transverse_sound_speed_km_per_s": 2.04, "mean_sound_speed_km_per_s": 2.29, "debye_temperature_K": 284, "minimum_lattice_thermal_conductivity_W_per_m_K": 0.81}, "structure": {"cell": {"a": 5.589, "c": 9.226}, "sites": [["Ag", "2b", 0, 0, 0], ["Ca", "2c", "1/3", "2/3", 0.25], ["Al", "2d", "2/3", "1/3", 0.25], ["F", "12i", 0.0593, 0.4028, 0.6401]], "relaxed_in": "r²SCAN", "starting_structure": "a calculated one from the Alexandria database"}, "ground_state": {"method": "r²SCAN", "program": "dft", "energy_above_hull_meV_per_atom": 61, "magnetic_order": "none"}, "notes_on_the_results": {"notes": ["The crystal is so anisotropic that its polycrystal's bulk modulus, and what follows from that, is only a rough guide."]}, "run_times": {"this_property": ["r²SCAN relaxation in a fixed cell for the elastic constants, 5 runs (18 atoms, 81 k-points): from 6 s (1 step) to 17 s (4 steps) on 16 vCPUs (AMD EPYC), summing to 72 s."]}}